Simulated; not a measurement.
{"reaction": "CH3F → CH3 + F", "what": "Loss of F from fluoromethane as a radical, in the gas", "about": "Each species is calculated as one uncharged molecule in vacuum, in its lowest form found, whatever its form in a real solid, liquid or vapour. Molecules are chosen to fill series, and some have never been made.", "series": ["Loss of F from MH3F as a radical, in the gas", "Loss of X from CH3X as a radical, in the gas", "Loss of F from CFZ3 as a radical, in the gas", "Loss of F from CFₙH₄₋ₙ as a radical, in the gas"], "method": {"program": "The DFT code, in Gaussian basis sets, with all electrons and scalar relativity (X2C).", "structures": "Shapes, conformers and spins were searched with the learned potential OrbMol-v2. The lowest few of each spin were then relaxed in PBE0-D3(BJ), which also gave the harmonic vibrations. That used x2c-TZVPPall on C and H, and the energies' basis on other atoms.", "energies": "Single points on those structures, each with a search for lower electronic states, in x2c-TZVPPall (quadruple zeta from K on) with added diffuse functions, and with no counterpoise correction. Open shells are unrestricted, and so is a singlet where that lowers it. Each species has the spin that is lowest in ωB97M-V, which is the main method. ωB97M(2) is a double hybrid.", "CCSD(T)": "On restricted Hartree–Fock orbitals, in x2c-TZVPPall, plus MP2's change on going to x2c-QZVPPall with added diffuse functions. Hf to Hg instead have cc-pwCVTZ-PP and cc-pwCVQZ-PP, with core potentials. The valence is correlated, with any shells just under it, and the rest is frozen. It isn't extrapolated to a complete basis.", "thermal_terms": "An ideal gas at 1 bar, of rigid rotors with PBE0-D3(BJ)'s unscaled harmonic vibrations. The entropy of modes under about 100 cm⁻¹ is damped by Grimme's formula. Only one conformer counts, so entropies and free energies of floppy molecules are rough. All the methods share these terms, and the spin–orbit shift.", "charges_and_bond_orders": "Intrinsic charges and spin populations come from the DFT code's own form of intrinsic atomic orbitals, and bond orders are Wiberg–Mayer indices in similar orbitals.", "spin_orbit_coupling": "Only degenerate radicals' first-order lowering is counted, from their PBE0 orbitals, or for a free atom from the DFT code's built-in PBE atom."}, "check_against_measurements": "On 36 measured main-group bond enthalpies (nearly all to H, halogens or alkyls, and none of them to Ga or In), ωB97M-V is off by a mean of 10 kJ/mol (3.1%), and passes the marks that were set beforehand. Its changes between like molecules are 18% off, and 40 of the 40 clear ones have the right sign. The other methods' mean errors are PBE0-D3(BJ) 4.7% on 39, r²SCAN-D4 5.4% on 39, ωB97M(2) 3.3%, CCSD(T) 3.3% on 38. Cases that the two ωB97M functionals were probably fitted to don't count for those.", "check_of_the_search": "Of 139 random reactions that were searched again, with 2.5 times the effort and other random starts, 0 of 263 species and 2 of 32 saddles came out over 4 kJ/mol lower. The largest fall in a barrier was 41 kJ/mol (13%). The reaction enthalpies moved by a mean of 0.1 kJ/mol (0.04%). That leaves out 1 whose repeat hadn't ended.", "products_less_reactants": {"enthalpy_at_298_K_kJ_per_mol": {"ωB97M-V": 461.4, "PBE0-D3(BJ)": 450.9, "r²SCAN-D4": 441.7, "ωB97M(2)": 459.5, "CCSD(T)": 455.2}, "agreement": "The 5 values agree on its sign. They span 20 kJ/mol, or 4% of ωB97M-V's.", "its_parts_kJ_per_mol": {"ωB97M-V electronic energy": 481.2, "spin–orbit shift": -1.7, "PBE0-D3(BJ) zero-point energy": -25.1, "heating to 298 K": 6.9}, "PBE0-D3(BJ)_entropy_at_298_K_J_per_mol_K": 131, "ωB97M-V_Gibbs_energy_at_1_bar_kJ_per_mol": {"298 K": 422, "500 K": 395, "700 K": 366}, "D3(BJ)_dispersion's_part_of_PBE0's_value_kJ_per_mol": 0.9}, "the_broken_bond_in_PBE0-D3(BJ)": {"ligand": "F", "distances_Å": {"C–F": 1.378}, "bond_order": 0.88, "relaxed_force_constant_N_per_m": 531, "ligand's_intrinsic_charge_e": -0.35, "ligand's_Bader_charge_e": -0.67, "electronic_energy_to_part_the_unrelaxed_fragments_kJ_per_mol": 498, "their_relaxation_afterwards_kJ_per_mol": {"the rest": -27, "the ligand": 0}}, "ceilings_on_the_rate": {"method": "A rough ceiling, as no path was searched: the equilibrium constant, times the rate at which the two products would rejoin if every collision of hard spheres 5 Å across did so, and at most kT/h. A barrier to rejoining, a change of spin or the need to line up makes the real rate lower, perhaps by powers of ten. It's the forward rate alone, in the high-pressure limit, so a small molecule at a reactor's pressure can be far slower, and a surface far faster. The rates aren't checked against measurements, and an error of 10 kJ/mol changes one 8-fold at 300 °C. The methods share their entropies, whose error can be tenfold too, and isn't in the spread.", "200 °C": {"log10_of_the_rate_per_s": {"ωB97M-V": -33.9, "PBE0-D3(BJ)": -32.7, "r²SCAN-D4": -31.7, "ωB97M(2)": -33.7, "CCSD(T)": -33.2}, "spread_across_methods_in_powers_of_ten": 2.2, "in_ωB97M-V": {"set_by": "the products' parting", "ΔH_kJ_per_mol": 465, "log10_of_the_prefactor_of_exp(−ΔH/RT)_per_s": 17.5}}, "300 °C": {"log10_of_the_rate_per_s": {"ωB97M-V": -24.9, "PBE0-D3(BJ)": -24.0, "r²SCAN-D4": -23.2, "ωB97M(2)": -24.8, "CCSD(T)": -24.4}, "spread_across_methods_in_powers_of_ten": 1.8, "in_ωB97M-V": {"set_by": "the products' parting", "ΔH_kJ_per_mol": 467, "log10_of_the_prefactor_of_exp(−ΔH/RT)_per_s": 17.6}}, "400 °C": {"log10_of_the_rate_per_s": {"ωB97M-V": -18.7, "PBE0-D3(BJ)": -17.8, "r²SCAN-D4": -17.1, "ωB97M(2)": -18.5, "CCSD(T)": -18.2}, "spread_across_methods_in_powers_of_ten": 1.5, "in_ωB97M-V": {"set_by": "the products' parting", "ΔH_kJ_per_mol": 468, "log10_of_the_prefactor_of_exp(−ΔH/RT)_per_s": 17.7}}}, "species": [{"species": "CH3F", "name": "fluoromethane", "formula": "CH3F", "spin": "singlet", "starts_relaxed": {"by the learned potential": 16, "by DFT, until clearly higher": 3}, "in_PBE0-D3(BJ)": {"bonds_to_the_centre": [{"ligand": "H", "count": 3, "distances_Å": {"C–H": 1.091}, "bond_order": 0.94, "relaxed_force_constant_N_per_m": 527, "ligand's_intrinsic_charge_e": 0.18}, {"ligand": "F", "count": 1, "distances_Å": {"C–F": 1.378}, "bond_order": 0.88, "relaxed_force_constant_N_per_m": 531, "ligand's_intrinsic_charge_e": -0.35}], "angles_degrees": {"F–C–H": [109], "H–C–H": [110]}, "centre's_charge_e": {"intrinsic": -0.2, "Bader": 0.6}, "dipole_moment_D": 1.78, "highest_filled_level_eV": -9.87, "orbital_gap_eV": 9.78, "zero_point_energy_kJ_per_mol": 103.2, "entropy_at_298_K_J_per_mol_K": 223, "strongest_harmonic_infrared_bands_[cm⁻¹,km/mol]": [[1090, 112], [1197, 1], [1490, 11], [3046, 32], [3135, 56]], "atoms_Å": "C 0.000 0.000 0.000; H 0.797 -0.594 -0.450; H 0.311 1.043 0.076; H -0.242 -0.390 0.990; F -1.121 -0.076 -0.798"}}, {"species": "CH3", "name": "methyl radical", "formula": "CH3", "spin": "doublet", "⟨S²⟩_in_ωB97M-V": 0.753, "starts_relaxed": {"by the learned potential": 16, "by DFT, until clearly higher": 3}, "in_PBE0-D3(BJ)": {"bonds_to_the_centre": [{"ligand": "H", "count": 3, "distances_Å": {"C–H": 1.079}, "bond_order": 0.96, "relaxed_force_constant_N_per_m": 578, "ligand's_intrinsic_charge_e": 0.2}], "angles_degrees": {"H–C–H": [120]}, "centre's_charge_e": {"intrinsic": -0.59, "Bader": -0.12}, "centre's_intrinsic_spin_population": 1.09, "dipole_moment_D": 0.0, "highest_filled_level_eV": -6.82, "orbital_gap_eV": 5.2, "zero_point_energy_kJ_per_mol": 78.2, "entropy_at_298_K_J_per_mol_K": 195, "strongest_harmonic_infrared_bands_[cm⁻¹,km/mol]": [[525, 82], [1400, 7], [3311, 7]], "atoms_Å": "C 0.000 0.000 0.000; H 0.547 -0.641 -0.674; H -0.046 1.063 -0.183; H -0.502 -0.422 0.857"}}, {"species": "F", "name": "fluorine atom", "formula": "F", "smiles": "[F]", "spin": "doublet", "⟨S²⟩_in_ωB97M-V": 0.752}], "run_times": ["search over shapes, conformers and spins, with the learned potential OrbMol-v2, 2 runs (4 to 5 atoms): 8 to 12 s each on 4 vCPUs (AMD EPYC).", "PBE0-D3(BJ) relaxations and vibrations, in the DFT code, 3 runs (1 to 5 atoms): 4 to 23 s each on 4 vCPUs (AMD EPYC).", "single points in four functionals, with PBE0's charges and bond orders, in the DFT code, 3 runs (1 to 5 atoms): 3 to 17 s each on 4 vCPUs (AMD EPYC).", "CCSD(T) in a triple-zeta basis, and MP2 in a quadruple-zeta one, in the DFT code, 3 runs (1 to 5 atoms): 4 to 9 s each on 4 vCPUs (AMD EPYC).", "PBE0-D3(BJ) single points of the two unrelaxed fragments, in the DFT code (4 atoms): 5 s on 4 vCPUs (AMD EPYC)."]}